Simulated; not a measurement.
{"series": "Capture at the (0/-1) level of H_i in crystalline InGaZnO₄, with Ga and Zn ordered in rows, alone and with a neighbouring defect", "what_changes": "the neighbour", "about": "These values are gathered from the members' own records, and the series may have further members that aren't given here. A pair of members is compared in the methods that have both. The methods disagree on it if two put it in opposite orders, each by more than any stated margin, and it's otherwise too close to tell if one is within that margin. Signs are counted likewise. A percentage is null where the mean size is within the margin. Agreement between methods doesn't show that they're right.", "quantities": [{"quantity": "the level above the valence band, in eV", "methods_and_checks": ["DFT, in supercells of 120 to 224 sites, with the screened hybrid HSE06, r²SCAN with 1/ε∞ of exact exchange (DD-r²SCAN), the middle-range hybrid HISS and plain r²SCAN. Each has its own band edges and its own curves, along the line between the two charges' minima. A small v is a vacancy. HSE06's levels passed their lab check, missing 55 measured ones, mostly in Si, Ge and GaN, by 0.13 eV on average (10% of the gap), while HISS's and r²SCAN's failed it. HSE06's differences within a host missed by 0.14 eV, nearly their own mean size, its only three in oxides were about 0.4 eV too shallow, and no gate oxide or silicon nitride was checked."], "members": [{"member": "v_Zn–H_i", "note": "0 is never the stable charge. Its own record has further notes.", "HSE06": 0.76, "DD-r²SCAN": 1.45, "HISS": 1.35}, {"member": "H_i–O_i", "note": "0 is never the stable charge. Its own record has further notes.", "HSE06": 1.36, "DD-r²SCAN": 1.98, "HISS": 1.87, "r²SCAN": 0.61}], "agreement": {"margin": 0.03, "all methods": {"on_each_member's_sign": {"agree": 2, "disagree": 0}, "on_each_pair's_order": {"agree": 1, "disagree": 0}}, "DD-r²SCAN against HSE06": {"on_each_member's_sign": {"agree": 2, "disagree": 0}, "on_each_pair's_order": {"agree": 1, "disagree": 0}, "mean_difference": 0.655, "mean_absolute_difference_as_percent_of_the_mean_size": 61.8, "mean_absolute_difference_in_changes_between_members_as_percent_of_their_mean_size": 11.7}, "HISS against HSE06": {"on_each_member's_sign": {"agree": 2, "disagree": 0}, "on_each_pair's_order": {"agree": 1, "disagree": 0}, "mean_difference": 0.55, "mean_absolute_difference_as_percent_of_the_mean_size": 51.9, "mean_absolute_difference_in_changes_between_members_as_percent_of_their_mean_size": 13.3}}}, {"quantity": "the mean of the two charges' relaxation energies, in eV", "methods_and_checks": ["DFT, in supercells of 120 to 224 sites, with the screened hybrid HSE06, r²SCAN with 1/ε∞ of exact exchange (DD-r²SCAN), the middle-range hybrid HISS and plain r²SCAN. Each has its own band edges and its own curves, along the line between the two charges' minima. A small v is a vacancy. These missed their lab check: 20 in HSE06, mostly in GaN, were too large by 0.17 eV on average (53% of their mean), as an offset and not a factor, though changes within a host were good to 28%."], "members": [{"member": "v_Zn–H_i", "note": "0 is never the stable charge. Its own record has further notes. HSE06's and DD-r²SCAN's rest on an extended curve.", "HSE06": 1.39, "DD-r²SCAN": 1.48, "HISS": 1.54}, {"member": "H_i–O_i", "note": "0 is never the stable charge. Its own record has further notes.", "HSE06": 1.32, "DD-r²SCAN": 1.48, "HISS": 1.61, "r²SCAN": 0.85}], "agreement": {"margin": 0.03, "all methods": {"on_each_member's_sign": {"agree": 2, "disagree": 0}, "on_each_pair's_order": {"agree": 0, "disagree": 1}}, "DD-r²SCAN against HSE06": {"on_each_member's_sign": {"agree": 2, "disagree": 0}, "on_each_pair's_order": {"agree": 0, "disagree": 0, "too_close_to_tell": 1}, "mean_difference": 0.125, "mean_absolute_difference_as_percent_of_the_mean_size": 9.2, "mean_absolute_difference_in_changes_between_members_as_percent_of_their_mean_size": 100.0}, "HISS against HSE06": {"on_each_member's_sign": {"agree": 2, "disagree": 0}, "on_each_pair's_order": {"agree": 0, "disagree": 1}, "mean_difference": 0.22, "mean_absolute_difference_as_percent_of_the_mean_size": 16.2, "mean_absolute_difference_in_changes_between_members_as_percent_of_their_mean_size": 200.0}}}, {"quantity": "the classical barrier to capturing an electron, in eV, where the level is in the gap and the curves give one under 2.5", "methods_and_checks": ["DFT, in supercells of 120 to 224 sites, with the screened hybrid HSE06, r²SCAN with 1/ε∞ of exact exchange (DD-r²SCAN), the middle-range hybrid HISS and plain r²SCAN. Each has its own band edges and its own curves, along the line between the two charges' minima. A small v is a vacancy. These missed their lab check: half of 16 in HSE06 were 0.12 to 2.3 eV where the measured activation energy is under 0.09, so a high one doesn't show that the real capture is slow."], "members": [{"member": "v_Zn–H_i", "note": "0 is never the stable charge. Its own record has further notes."}, {"member": "H_i–O_i", "note": "0 is never the stable charge. Its own record has further notes.", "HSE06": 0.0, "DD-r²SCAN": 0.03, "HISS": 0.03, "r²SCAN": 0.0}]}, {"quantity": "the classical barrier to capturing a hole, in eV, where the level is in the gap and the curves give one under 2.5", "methods_and_checks": ["DFT, in supercells of 120 to 224 sites, with the screened hybrid HSE06, r²SCAN with 1/ε∞ of exact exchange (DD-r²SCAN), the middle-range hybrid HISS and plain r²SCAN. Each has its own band edges and its own curves, along the line between the two charges' minima. A small v is a vacancy. These missed their lab check: half of 16 in HSE06 were 0.12 to 2.3 eV where the measured activation energy is under 0.09, so a high one doesn't show that the real capture is slow."], "members": [{"member": "v_Zn–H_i", "note": "0 is never the stable charge. Its own record has further notes. HSE06's and DD-r²SCAN's rest on an extended curve.", "HSE06": 0.07, "DD-r²SCAN": 0.0, "HISS": 0.0}, {"member": "H_i–O_i", "note": "0 is never the stable charge. Its own record has further notes. DD-r²SCAN's and HISS's rest on an extended curve. In HSE06 the carrier moves to other atoms on the way to the valence band, and the curves follow it.", "HISS": 0.07, "r²SCAN": 0.01}]}]}